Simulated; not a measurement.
{"formula": "NaSi3BO8", "space_group": "P-1", "property": "relaxed structure and ground state", "method": {"name": "r²SCAN", "program": "VASP 6.6.1", "in_general": "The crystal is relaxed with density functional theory in VASP, a plane-wave PAW code, using r²SCAN, a meta-GGA functional, with spin. DFT starts from a learned potential's guess (PET-MAD or PET-OMat) where that lies near the starting structure, and from the starting structure too where the guess goes far. A few collinear magnetic orders are tried wherever a moment survives, and the relaxation keeps the starting symmetry unless such an order lowers it. All this is at 0 K, for perfectly ordered crystals, without zero-point energy, spin–orbit coupling, a Hubbard U or long-range dispersion forces. VASP gives the energies, forces and stresses, and our own optimiser moves the atoms and the cell, with the stress corrected for the finite cutoff."}, "structure": {"cell": {"a": 6.816, "b": 7.184, "c": 7.437, "alpha": 115.43, "beta": 100.66, "gamma": 107}, "sites": [["Na", "2i", 0.1306, 0.2632, 0.2472], ["Si", "2i", 0.2098, 0.8167, 0.1968], ["Si", "2i", 0.3193, 0.8023, 0.6004], ["Si", "2i", 0.3544, 0.5469, 0.8189], ["B", "2i", 0.2218, 0.1729, 0.8525], ["O", "2i", 0.0032, 0.1421, 0.8722], ["O", "2i", 0.2023, 0.7075, 0.3485], ["O", "2i", 0.2128, 0.9424, 0.7501], ["O", "2i", 0.2355, 0.6517, 0.9819], ["O", "2i", 0.2721, 0.2795, 0.7303], ["O", "2i", 0.2749, 0.5699, 0.6091], ["O", "2i", 0.3823, 0.3109, 0.0743], ["O", "2i", 0.4181, 0.0629, 0.3276]], "relaxed_in": "r²SCAN", "starting_structure": "a measured one from the Crystallography Open Database", "before_relaxation": {"space_group": "P-1", "cell": {"a": 6.808, "b": 7.206, "c": 7.439, "alpha": 115.3, "beta": 100.71, "gamma": 106.94}, "sites": [["Na", "2i", 0.133, 0.2657, 0.2507], ["Si", "2i", 0.2097, 0.8155, 0.1962], ["Si", "2i", 0.3203, 0.8046, 0.601], ["Si", "2i", 0.3544, 0.5492, 0.8202], ["B", "2i", 0.2215, 0.1737, 0.8505], ["O", "2i", 0.0037, 0.144, 0.8714], ["O", "2i", 0.206, 0.7088, 0.3492], ["O", "2i", 0.2116, 0.9438, 0.746], ["O", "2i", 0.2336, 0.651, 0.9812], ["O", "2i", 0.2733, 0.2833, 0.7303], ["O", "2i", 0.2757, 0.5744, 0.6118], ["O", "2i", 0.3829, 0.309, 0.0718], ["O", "2i", 0.4171, 0.0601, 0.3241]]}}, "values": {"volume_Å3_per_atom": 11.29, "density_g_per_cm3": 2.78, "formation_energy_eV_per_atom": -2.857, "cohesive_energy_eV_per_atom": 6.22, "band_gap_eV": 6.02, "least_direct_gap_eV": 6.13, "magnetic_order": "none"}, "measured": ["Measured at an unlisted temperature: a = 6.808 Å, b = 7.206 Å, c = 7.439 Å, α = 115.30°, β = 100.71° and γ = 106.94° (Fleet, American Mineralogist 77, 76, 1992; COD 9001401). The relaxed volume is 0.4% smaller. In the measured cell, the relaxed fractional coordinates put every atom within 0.04 Å of its measured place."], "notes_on_the_results": {"notes": ["Relaxed NaSi₃BO₈: space group P-1, 26 atoms in the primitive cell, 11.29 Å³ per atom, 2.78 g/cm³", "Neighbours: Na has 7 O (5 at 2.36 to 2.46 and 2 at 2.81 to 2.87 Å) [1 more O at 3.12 Å]. Si1, Si2 and Si3 have 4 O at 1.60 to 1.65 Å [SiO₄ tetrahedron, angles 103 to 115°]. B has 4 O (1 at 1.45, 1 at 1.47 and 2 at 1.48 Å). O1 has 1 B at 1.48 Å, 1 Si at 1.60 Å (B–O–Si 143°) and 2 Na at 2.42 and 2.46 Å. O2 and O8 have 2 Si at 1.62 to 1.63 Å (135 to 146° apart) and 1 Na at 2.81 to 2.87 Å. O3 and O7 have 1 B at 1.47 to 1.48 Å, 1 Si at 1.60 to 1.61 Å (B–O–Si 134 to 139°) and 1 Na at 2.36 to 2.38 Å. O4 has 2 Si at 1.61 and 1.62 Å (159° apart). O5 has 1 B at 1.45 Å and 1 Si at 1.61 Å (B–O–Si 125°). O6 has 2 Si at 1.64 and 1.65 Å (128° apart) and 1 Na at 2.39 Å. The shortest Na–B distance is 2.95 Å, Si–Si 2.96 Å, Na–Si 3.26 Å and Na–Na 3.56 Å.", "Formation energy: −2.857 eV per atom, from bcc Na (space group Im-3m), Si (space group Fd-3m), α-rhombohedral B (space group R-3m) and O₂ molecules.", "Magnetism: no moments survive from a start with parallel spins.", "Band gap (r²SCAN): 6.02 eV, indirect, from the zone-boundary point k = (0.5, −0.5, 0) to Γ. The least direct gap is 6.13 eV, at Γ. Here k is in the reciprocal axes of the conventional cell."]}, "run_times": {"this_calculation": ["The learned potential PET-MAD, first guess at the structure, which DFT may not use (26 atoms): 19 s on 4 vCPUs (Intel Xeon).", "VASP, r²SCAN single point, 2 runs (26 atoms): 4.6 min (3×3×3 k-mesh, spin-polarised, light settings) and 5.7 min (80 k-points) on 16 vCPUs (AMD EPYC).", "The learned potential PET-OMat, finite-difference Hessian to precondition DFT's relaxation (26 atoms): 16 s on 4 vCPUs (AMD EPYC).", "VASP, r²SCAN relaxation (26 atoms, 3×3×3 k-mesh, 3 steps): 6.8 min on 16 vCPUs (AMD EPYC).", "VASP, r²SCAN single point with band energies (26 atoms, 36 k-points, bands at 184 k-points): 12 min on 16 vCPUs (AMD EPYC).", "Together these used 7.9 vCPU-hours."]}}